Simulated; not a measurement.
{"formula": "CuSbS2", "space_group": "Pnma", "property": "the electronic and static permittivities, Born charges and optical vibrations at Γ", "method": {"name": "the dielectric response, starting from the crystal as relaxed in r²SCAN+rVV10", "program": "our DFT code", "run_in": "r²SCAN+rVV10", "as_run": ["Our DFT code calculated the response to a field by perturbation theory in r²SCAN, and the vibrations at Γ from displacements in r²SCAN+rVV10, for the relaxed crystal."], "by_quantity": ["birefringence: r²SCAN, of the electrons alone, at long wavelengths; in size", "electronic permittivity: r²SCAN", "refractive index: r²SCAN, of the electrons alone, at long wavelengths"], "in_general": "Perturbation theory gives the electronic permittivity and, except in most magnets, the Born charges. Where it can't take the ground state's functional, another stands in. Harmonic vibrations give the ions' part. Against measurements, r²SCAN's electronic permittivity was typically 5% off (HSE06's 2%), at worst 31% high or 66% low, and the top frequency 3%. Across 120 crystals, r²SCAN's static permittivity was typically 4% off below 20, and 21% above. Our DFT code gives the electrons' response and force constants. A repeat uses VASP. Our own scripts take slopes where runs give only forces or Berry phases, impose symmetry and sum rules, find the modes, and apply Gonze and Lee's formulas.", "caveats": ["In our tests r²SCAN's ε∞ was 7% above measurement in GaAs, but 29% in Cu₂O, whose band edge has d states."]}, "notes": ["Our DFT code calculated the response to a field by perturbation theory in r²SCAN, and the vibrations at Γ from displacements in r²SCAN+rVV10, for the relaxed crystal."], "caution": "Some of these results are doubtful; see the notes after them.", "values": {"electronic_permittivity": "12.33 (in r²SCAN)", "static_permittivity": 23.0, "refractive_index": "3.511 (in r²SCAN)", "birefringence": "0.18 (in r²SCAN)", "lowest_optical_vibration_at_Γ_in_cm⁻¹": 33, "highest_vibration_at_Γ_without_the_longitudinal_shift_in_cm⁻¹": 347, "highest_vibration_at_Γ_with_the_longitudinal_shift_in_cm⁻¹": 348}, "structure": {"cell": {"a": 6.045, "b": 3.772, "c": 14.409}, "sites": [["Cu", "4c", 0.2458, 0.25, 0.1736], ["Sb", "4c", 0.2738, 0.25, 0.9364], ["S", "4c", 0.1216, 0.25, 0.3224], ["S", "4c", 0.378, 0.25, 0.5986]], "relaxed_in": "r²SCAN+rVV10", "starting_structure": "a measured one from the Crystallography Open Database"}, "notes_on_the_results": {"notes": ["Electronic permittivity ε∞, with the ions held: 11.76 along a, 13.02 along b and 12.21 along c, with a mean of 12.33. Well below the gap and above the vibrations, the mean gives a refractive index of 3.511, and the birefringence is 0.180. Light that passes straight through the layers has indices of 3.429 and 3.608, which differ by 0.180. In r²SCAN, whose gaps are usually too narrow, the least direct gap is only 1.04 eV, so the index and the figures that follow from it may be too large. In our tests r²SCAN's ε∞ was 7% above measurement in GaAs, but 29% in Cu₂O, whose band edge has d states.", "Born charges in e, as means over directions: Cu +0.62 (principal values +0.44, +0.67 and +0.76), Sb +3.58 (principal values +1.89, +3.86 and +4.98), S1 −1.88 (principal values −3.55, −1.46 and −0.63), S2 −2.32 (principal values −2.81, −2.19 and −1.96).", "Static permittivity, with the ions free and the cell held: 14.6 along a, 37.5 along b and 17.0 along c, with a mean of 23.0. For a field straight across the layers it is 17.0. Of the 10.7 that the ions add to the mean, 5.00 comes from the vibration at 62 cm⁻¹ (kinetic energy 47% Cu, 40% Sb and 12% S), 3.14 from that at 204 cm⁻¹ (74% S and 16% Cu) and 1.37 from that at 173 cm⁻¹ (77% S and 22% Sb). The polar vibrations' mean frequency, weighted by what each adds and taken over inverse squares, is 86 cm⁻¹.", "Optical vibrations at Γ, without the longitudinal shift, run from 33 to 347 cm⁻¹, and number 45. The lowest one's kinetic energy is 79% Sb and 15% S, and the highest one's 88% S and 11% Sb. With the field that a long polar wave brings, the highest frequency in any direction is 348 cm⁻¹."], "on_the_method": {"caveats": ["In r²SCAN, whose gaps are usually too narrow, the least direct gap is only 1.04 eV, so the index and the figures that follow from it may be too large."]}}, "run_times": {"this_calculation": ["Our DFT code, r²SCAN+rVV10 finite-difference Γ-point phonons with their ground state (16 atoms, 80 k-points): 6.0 min on 16 vCPUs (AMD EPYC).", "Our DFT code, r²SCAN DFPT permittivity and Born charges with their ground state (16 atoms, 80 k-points, 448-point k-mesh for the field's response in a reduced basis): 4.3 min on 16 vCPUs (AMD EPYC).", "Together these used 2.7 vCPU-hours."]}}